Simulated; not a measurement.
{"formula": "ScPSe2S2", "space_group": "P-1", "property": "spin–orbit splittings at the band edges", "method": {"name": "r²SCAN with spin–orbit coupling", "program": "dft", "known_error": "In our tests on 11 semiconductors with no atom heavier than tellurium, r²SCAN's split-off energies were typically 5% under the measured ones (in Carrier and Wei, arXiv:cond-mat/0403409), while its gaps are usually too narrow, and its spin splittings have had only one test against measurement (Sakano et al., arXiv:1205.3005)."}, "notes": ["The bands, and so the gap, were made self-consistent with spin–orbit coupling, with no atom moved.", "The crystal has an inversion, which with time reversal keeps every level twofold, so no band's spins are split.", "Coordinates of k are in the reciprocal axes of the conventional cell.", "The remaining notes are on the crystal's structure and ground state.", "The gap in r²SCAN+rVV10 is typically 20 to 30% too narrow, by our tests."], "structure": {"cell": {"a": 6.315, "b": 6.534, "c": 6.83, "alpha": 87.11, "beta": 87.93, "gamma": 82.98}, "sites": [["Sc", "2i", 0.199, 0.203, 0.0612], ["P", "2i", 0.3037, 0.7568, 0.8074], ["Se", "2i", 0.3979, 0.7787, 0.1143], ["Se", "2i", 0.412, 0.2663, 0.3808], ["S", "2i", 0.0861, 0.0143, 0.7511], ["S", "2i", 0.1104, 0.5284, 0.7819]], "relaxed_in": "r²SCAN+rVV10", "starting_structure": "a calculated one from the Open Quantum Materials Database"}, "values": {"r²SCAN_gap_without_the_coupling_eV": 1.38, "r²SCAN_gap_with_the_coupling_eV": 1.37, "valence_top_at": "near k = (−0.48, 0.04, 0.12)", "conduction_bottom_at": "near k = (0.08, 0.04, 0.27)", "valence_spin_splitting_meV": 0, "valence_spin_splitting_coefficient_α_eV_Å": 0, "conduction_spin_splitting_meV": 0, "conduction_spin_splitting_coefficient_α_eV_Å": 0}, "ground_state": {"method": "r²SCAN+rVV10", "program": "dft", "energy_above_hull_meV_per_atom": 6, "magnetic_order": "none"}, "notes_on_the_results": {"notes": ["Without the coupling, neither edge is a threefold level that lies clear of the other bands, so no split-off energy is given."]}, "run_times": {"this_property": ["r²SCAN single point (12 atoms, 36 k-points): 9 s on 4 vCPUs (AMD EPYC).", "r²SCAN single point (12 atoms, 144 k-points): 10 s on 16 vCPUs (AMD EPYC).", "r²SCAN single point with band energies, 3 runs (12 atoms, 36 k-points): from 6 s (bands at 61 k-points) to 14 s (bands at 148 k-points) on 16 vCPUs (AMD EPYC), summing to 26 s.", "r²SCAN single point with band energies (12 atoms, 36 k-points, bands at 15 k-points): 11 s on 4 vCPUs (AMD EPYC).", "r²SCAN+SOC single point with band energies (12 atoms, 36 k-points, with a search for the band edges over many further k-points): 14 s on 16 vCPUs (AMD EPYC).", "Together these used 15 vCPU-minutes."]}}